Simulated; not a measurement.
{"material": "amorphous Mg₀.₆Al₀.₄O₁.₂ on InGaP₂", "family": "amorphous insulators on silicon, germanium and other cubic channels", "design": {"channel": "InGaP2", "host": "Mg", "guest": "Al", "share": 0.4, "nitrogen": 0}, "what": "one periodic stack of amorphous Mg₀.₆Al₀.₄O₁.₂ and InGaP₂(001), with two interfaces", "formula": "Al30Ga24In24Mg45O102P40", "method": "A stack is periodic, with two abrupt interfaces on InGaP₂(001), and has no native oxide, interlayer, hydrogen or fixed charge. Both of the channel's faces end in Ga and In. The insulator has just enough extra anions to take the electrons of the faces' cut bonds. The channel is an unstrained, ordered cell of eight atoms, and not a random alloy. The insulator was melted and quenched between the faces by the learned potential PET-MAD, with every mass set to 25 u, under restraints that keep the channel whole, its back bonds free of anions, the anions apart and the film unpolarised. Then r²SCAN relaxed it for up to about eight steps at one k-point, with the channel's inner planes held, and lined up the two sides by the potentials at their atoms. The insulator's edges are medians over 6 cells of the glass alone, which PET-MAD quenched and r²SCAN relaxed. They are from PBE0 with 1/ε∞ of exact exchange, in one snapshot of PET-MAD's zero-point and 300 K vibrations. The channel's edges are HSE06's at r²SCAN's lattice, with the valence edge raised as spin–orbit coupling raises r²SCAN's. The code is our DFT code, but for the channel's lattice and spin–orbit shift and the glass's ε∞, which are VASP's.", "check_against_measurements": {"summary": "This method failed its check, against internal photoemission from one group on 12 channels and photoemission from seven groups on silicon. Between channels, a change in the insulator's conduction edge over the channel's valence edge was 0.68 eV off (root mean square), where 0.5 was allowed and predicting no change gives 0.70. A change of insulator was 0.69 eV off for electrons, against 0.64, and 0.87 for holes, against 0.92. Without silica, both were about twice as far off as predicting no change. Against internal photoemission, the conduction edges of insulators other than silica lay 0.5 eV too low on silicon, on average, and 0.5 eV too high on germanium. Barriers for holes were 0.7 eV too high on average, and Al₂O₃'s and HfO₂'s on silicon 0.9 to 2.3 eV too high. Nine of the alloy channels weren't compared, SiGe among them. The channel's gap, which the barrier for electrons subtracts, is unchecked, as are the density, the permittivity and the bonds.", "properties": {}}, "caveats": ["The potential feels no long-range field, and it sets where the ions near the interface end up, and so the interface's dipole. Melting eight pairs again in r²SCAN moved their mean barriers by up to 0.7 eV, and the standard errors leave that out.", "A stack has a gap if r²SCAN gives it over 0.3 eV at its one k-point. The others are averaged in, and the mean is unsound if they are the majority.", "By our own rule, a cell is partly crystallised if its cations' strongest Bragg peak is over half a perfect crystal's. Glassy ones have 0.15 to 0.4 of it, and some lie between.", "The hybrid's gaps of these glasses can miss those of real films by about 2 eV either way. Silica's is 9.9 eV against a measured 8.9 (Afanas'ev and Stesmans, 2000)."], "this_stack": {"electron_barrier_ev": 1.789, "hole_barrier_ev": 2.869, "r2scan_gap_at_one_k_point_ev": 1.968}, "mean_of_all_stacks": {"electron_barrier_ev": 1.667, "hole_barrier_ev": 2.991, "percent_with_a_gap": 100.0}, "partly_crystallised": false, "strongest_bragg_peak_of_the_cations": 0.217, "mean_atom_of_the_channel_faces": {"bonds_to_insulator_anions": 2.25, "bonds_to_insulator_cations": 0.625, "bonds_along_the_face": 0.0, "share_with_under_four_bonds": 0.0}, "largest_force_left_ev_angstrom": 0.045, "quench_ps": 14.4, "structure_from_learned_potential": {"lattice_angstrom": [[11.355, 0.0, 0.0], [0.0, 11.355, 0.0], [0.0, 0.0, 33.207]], "sites_fractional": [["Ga", 0.0147, 0.0275, 0.4215], ["In", 0.2668, 0.2699, 0.4324], ["Ga", 0.0224, 0.5156, 0.4185], ["In", 0.2318, 0.748, 0.4298], ["Ga", 0.4809, 0.9821, 0.4307], ["In", 0.7993, 0.2947, 0.4217], ["Ga", 0.503, 0.4997, 0.4292], ["In", 0.7397, 0.721, 0.4353], ["P", 0.1299, 0.3733, 0.383], ["P", 0.3873, 0.1271, 0.3877], ["P", 0.1098, 0.8771, 0.3845], ["P", 0.3846, 0.6297, 0.3882], ["P", 0.624, 0.3803, 0.3858], ["P", 0.8876, 0.134, 0.3802], ["P", 0.6165, 0.8659, 0.391], ["P", 0.8851, 0.6333, 0.3838], ["Ga", 0.0086, 0.2555, 0.3399], ["In", 0.2528, 0.0038, 0.3433], ["Ga", 0.999, 0.7544, 0.341], ["In", 0.2584, 0.5065, 0.3418], ["Ga", 0.5028, 0.2485, 0.3438], ["In", 0.7443, 0.9953, 0.3436], ["Ga", 0.5007, 0.7491, 0.344], ["In", 0.7538, 0.505, 0.3408], ["P", 0.1144, 0.125, 0.2992], ["P", 0.3856, 0.375, 0.2992], ["P", 0.1144, 0.625, 0.2992], ["P", 0.3856, 0.875, 0.2992], ["P", 0.6144, 0.125, 0.2992], ["P", 0.8856, 0.375, 0.2992], ["P", 0.6144, 0.625, 0.2992], ["P", 0.8856, 0.875, 0.2992], ["Ga", 0.0, 0.0, 0.2564], ["In", 0.25, 0.25, 0.2564], ["Ga", 0.0, 0.5, 0.2564], ["In", 0.25, 0.75, 0.2564], ["Ga", 0.5, 0.0, 0.2564], ["In", 0.75, 0.25, 0.2564], ["Ga", 0.5, 0.5, 0.2564], ["In", 0.75, 0.75, 0.2564], ["P", 0.1144, 0.375, 0.2137], ["P", 0.3856, 0.125, 0.2137], ["P", 0.1144, 0.875, 0.2137], ["P", 0.3856, 0.625, 0.2137], ["P", 0.6144, 0.375, 0.2137], ["P", 0.8856, 0.125, 0.2137], ["P", 0.6144, 0.875, 0.2137], ["P", 0.8856, 0.625, 0.2137], ["Ga", 0.0, 0.25, 0.171], ["In", 0.25, 0.0, 0.171], ["Ga", 0.0, 0.75, 0.171], ["In", 0.25, 0.5, 0.171], ["Ga", 0.5, 0.25, 0.171], ["In", 0.75, 0.0, 0.171], ["Ga", 0.5, 0.75, 0.171], ["In", 0.75, 0.5, 0.171], ["P", 0.1144, 0.125, 0.1282], ["P", 0.3856, 0.375, 0.1282], ["P", 0.1144, 0.625, 0.1282], ["P", 0.3856, 0.875, 0.1282], ["P", 0.6144, 0.125, 0.1282], ["P", 0.8856, 0.375, 0.1282], ["P", 0.6144, 0.625, 0.1282], ["P", 0.8856, 0.875, 0.1282], ["Ga", 0.9989, 0.0026, 0.0841], ["In", 0.2463, 0.2511, 0.0844], ["Ga", 0.0017, 0.5004, 0.0872], ["In", 0.253, 0.749, 0.0854], ["Ga", 0.4993, 0.0025, 0.0861], ["In", 0.7489, 0.253, 0.0846], ["Ga", 0.499, 0.5031, 0.0863], ["In", 0.7459, 0.7582, 0.0857], ["P", 0.1205, 0.3902, 0.0432], ["P", 0.381, 0.1198, 0.0422], ["P", 0.1319, 0.8846, 0.0392], ["P", 0.3953, 0.63, 0.0425], ["P", 0.6177, 0.3921, 0.042], ["P", 0.8852, 0.1286, 0.0403], ["P", 0.6277, 0.8988, 0.0417], ["P", 0.8889, 0.6322, 0.0464], ["Ga", 0.99, 0.2766, 0.0043], ["In", 0.3001, 0.9617, 0.9924], ["Ga", 0.0261, 0.7383, 0.0076], ["In", 0.2586, 0.515, 0.9965], ["Ga", 0.4889, 0.2658, 0.0069], ["In", 0.7166, 0.0608, 0.9936], ["Ga", 0.5254, 0.7582, 0.0052], ["In", 0.7763, 0.5025, 0.9997], ["O", 0.5222, 0.2531, 0.7954], ["Mg", 0.4791, 0.6531, 0.8406], ["Al", 0.8994, 0.8164, 0.7277], ["O", 0.0022, 0.6326, 0.5425], ["Al", 0.3622, 0.9074, 0.5788], ["O", 0.9247, 0.276, 0.8876], ["O", 0.0966, 0.6059, 0.9795], ["Al", 0.6627, 0.6624, 0.6969], ["Mg", 0.6236, 0.8194, 0.7728], ["O", 0.9713, 0.6816, 0.6303], ["O", 0.5039, 0.6827, 0.6917], ["Mg", 0.6863, 0.2873, 0.786], ["Mg", 0.5972, 0.0357, 0.6193], ["Mg", 0.119, 0.3026, 0.6502], ["O", 0.5978, 0.6135, 0.4594], ["O", 0.3557, 0.9619, 0.5285], ["O", 0.119, 0.1099, 0.5334], ["O", 0.8316, 0.1946, 0.8028], ["O", 0.5826, 0.0473, 0.8963], ["Al", 0.2874, 0.2993, 0.8722], ["Mg", 0.2691, 0.2127, 0.9466], ["O", 0.3405, 0.5921, 0.9361], ["Mg", 0.0943, 0.5767, 0.6754], ["O", 0.9736, 0.8029, 0.8469], ["O", 0.2752, 0.5785, 0.6846], ["O", 0.6738, 0.7304, 0.6434], ["Al", 0.7159, 0.9781, 0.895], ["Al", 0.3695, 0.8668, 0.8336], ["Mg", 0.9799, 0.8579, 0.4972], ["O", 0.9597, 0.9021, 0.5555], ["Mg", 0.9248, 0.1174, 0.8486], ["O", 0.5281, 0.5792, 0.5456], ["O", 0.3341, 0.8567, 0.6716], ["O", 0.4869, 0.388, 0.674], ["O", 0.2464, 0.2988, 0.5895], ["Al", 0.264, 0.5149, 0.7329], ["O", 0.8889, 0.5577, 0.8502], ["Mg", 0.9745, 0.0695, 0.6971], ["O", 0.9211, 0.4172, 0.447], ["Mg", 0.9285, 0.9178, 0.926], ["O", 0.0162, 0.3563, 0.5293], ["O", 0.7278, 0.0211, 0.5327], ["O", 0.4082, 0.2637, 0.9037], ["Mg", 0.3995, 0.2853, 0.7148], ["O", 0.6513, 0.3642, 0.9032], ["O", 0.7173, 0.2583, 0.6488], ["Mg", 0.4312, 0.54, 0.6605], ["O", 0.6078, 0.9666, 0.6761], ["O", 0.7931, 0.02, 0.9392], ["Al", 0.3705, 0.6124, 0.5572], ["Al", 0.8337, 0.9982, 0.5694], ["O", 0.4703, 0.7923, 0.8024], ["Mg", 0.183, 0.0453, 0.872], ["O", 0.1623, 0.8034, 0.4944], ["O", 0.0242, 0.7326, 0.7072], ["Mg", 0.752, 0.072, 0.4797], ["O", 0.1248, 0.5984, 0.45], ["O", 0.4929, 0.166, 0.5445], ["Mg", 0.505, 0.8306, 0.6568], ["Mg", 0.6887, 0.505, 0.5595], ["Mg", 0.0326, 0.7627, 0.5815], ["O", 0.1205, 0.1182, 0.4501], ["Al", 0.618, 0.4557, 0.8612], ["O", 0.2901, 0.2285, 0.4926], ["Mg", 0.7174, 0.6694, 0.9183], ["O", 0.6033, 0.603, 0.8803], ["O", 0.7751, 0.554, 0.6805], ["O", 0.0882, 0.6266, 0.8959], ["O", 0.8506, 0.5591, 0.9385], ["Mg", 0.8194, 0.3763, 0.9224], ["O", 0.2439, 0.2632, 0.6865], ["O", 0.8298, 0.4416, 0.5957], ["O", 0.9267, 0.9129, 0.7675], ["O", 0.3596, 0.4125, 0.7541], ["O", 0.2896, 0.649, 0.759], ["O", 0.1118, 0.4849, 0.7296], ["O", 0.3029, 0.6349, 0.8488], ["Mg", 0.9924, 0.4785, 0.5755], ["O", 0.0255, 0.3625, 0.7987], ["Mg", 0.1483, 0.6196, 0.5075], ["Al", 0.6355, 0.0612, 0.7167], ["Mg", 0.3799, 0.1799, 0.5894], ["O", 0.9115, 0.9097, 0.6806], ["O", 0.2934, 0.0411, 0.9365], ["Al", 0.8941, 0.379, 0.4979], ["Al", 0.2277, 0.9461, 0.6503], ["O", 0.8924, 0.548, 0.7628], ["Mg", 0.934, 0.2626, 0.7618], ["Mg", 0.4582, 0.7197, 0.9282], ["O", 0.3654, 0.3493, 0.9783], ["Al", 0.1968, 0.1464, 0.7162], ["O", 0.9164, 0.1202, 0.5871], ["Al", 0.0374, 0.1972, 0.9142], ["Mg", 0.5704, 0.2113, 0.9139], ["O", 0.8027, 0.494, 0.5141], ["O", 0.059, 0.1686, 0.7411], ["O", 0.5897, 0.1822, 0.973], ["Mg", 0.3425, 0.7269, 0.7093], ["Al", 0.8101, 0.2458, 0.6899], ["O", 0.6655, 0.5787, 0.7481], ["Al", 0.8527, 0.6403, 0.5248], ["O", 0.5604, 0.1949, 0.7108], ["Mg", 0.0713, 0.0277, 0.5808], ["Mg", 0.8924, 0.3836, 0.8382], ["O", 0.1778, 0.2091, 0.8913], ["Mg", 0.5494, 0.0046, 0.5237], ["O", 0.5718, 0.07, 0.4667], ["O", 0.8349, 0.2346, 0.4838], ["Al", 0.5657, 0.264, 0.6614], ["O", 0.2756, 0.0151, 0.6048], ["O", 0.4326, 0.3767, 0.455], ["O", 0.3516, 0.0194, 0.8459], ["Al", 0.246, 0.4538, 0.5956], ["Mg", 0.8521, 0.2685, 0.6106], ["O", 0.0879, 0.2267, 0.9631], ["Al", 0.2328, 0.6851, 0.805], ["O", 0.7682, 0.8252, 0.8963], ["O", 0.4974, 0.1672, 0.6295], ["O", 0.9654, 0.7767, 0.956], ["Al", 0.5315, 0.6781, 0.5033], ["O", 0.5731, 0.8163, 0.5208], ["Mg", 0.7664, 0.5899, 0.8025], ["Mg", 0.6493, 0.8, 0.5786], ["Mg", 0.0622, 0.9113, 0.805], ["Al", 0.3189, 0.8232, 0.5062], ["Mg", 0.405, 0.1278, 0.8013], ["Al", 0.821, 0.8331, 0.8449], ["O", 0.7984, 0.342, 0.7323], ["Mg", 0.4084, 0.4275, 0.926], ["O", 0.2514, 0.4306, 0.8943], ["Mg", 0.8072, 0.6103, 0.6257], ["Mg", 0.9937, 0.1424, 0.4956], ["Mg", 0.1552, 0.2082, 0.7929], ["O", 0.7975, 0.1088, 0.7162], ["O", 0.4791, 0.4664, 0.8359], ["O", 0.9509, 0.2415, 0.6653], ["Al", 0.0083, 0.8042, 0.6602], ["O", 0.4215, 0.8403, 0.9713], ["O", 0.9188, 0.9986, 0.468], ["O", 0.1043, 0.8727, 0.6256], ["O", 0.2207, 0.837, 0.8148], ["O", 0.3131, 0.7646, 0.5645], ["O", 0.5031, 0.8973, 0.5999], ["O", 0.7429, 0.9383, 0.6066], ["O", 0.2353, 0.5233, 0.547], ["O", 0.2964, 0.1425, 0.756], ["O", 0.6039, 0.6805, 0.9641], ["Mg", 0.7981, 0.0323, 0.7804], ["O", 0.1475, 0.0331, 0.684], ["Al", 0.7853, 0.4985, 0.7286], ["O", 0.4226, 0.8179, 0.8819], ["O", 0.37, 0.5411, 0.6062], ["O", 0.3543, 0.8926, 0.4547], ["Al", 0.0336, 0.5022, 0.7742], ["Mg", 0.4263, 0.9826, 0.9023], ["O", 0.082, 0.075, 0.8238], ["Al", 0.2415, 0.5813, 0.8932], ["O", 0.3003, 0.282, 0.8212], ["O", 0.7624, 0.6668, 0.5672], ["O", 0.7367, 0.7569, 0.8115], ["O", 0.0162, 0.0468, 0.9015], ["Al", 0.4211, 0.3689, 0.8002], ["Mg", 0.2401, 0.061, 0.4947], ["O", 0.6371, 0.9922, 0.7639], ["O", 0.7467, 0.7854, 0.7202], ["Mg", 0.7497, 0.878, 0.6618], ["Mg", 0.1743, 0.2768, 0.5354], ["Al", 0.9944, 0.6292, 0.9393], ["O", 0.8528, 0.7401, 0.4846], ["O", 0.8631, 0.349, 0.9788], ["O", 0.0941, 0.6129, 0.8073], ["Mg", 0.4626, 0.2428, 0.4947], ["O", 0.7996, 0.9909, 0.8475], ["O", 0.7217, 0.4224, 0.8228], ["Al", 0.0068, 0.6511, 0.8497], ["O", 0.3732, 0.6759, 0.4986], ["O", 0.1095, 0.4627, 0.6242]]}, "structure_after_r2scan": {"lattice_angstrom": [[11.355, 0.0, 0.0], [0.0, 11.355, 0.0], [0.0, 0.0, 33.207]], "sites_fractional": [["Ga", 0.0108, 0.0184, 0.421], ["In", 0.2586, 0.2636, 0.4309], ["Ga", 0.0166, 0.5122, 0.4196], ["In", 0.2341, 0.7347, 0.4338], ["Ga", 0.4712, 0.9849, 0.4304], ["In", 0.7959, 0.2871, 0.421], ["Ga", 0.4987, 0.4949, 0.4269], ["In", 0.7322, 0.7185, 0.4362], ["P", 0.1239, 0.3722, 0.3826], ["P", 0.3843, 0.1279, 0.3859], ["P", 0.1128, 0.8678, 0.3862], ["P", 0.3821, 0.6273, 0.3865], ["P", 0.6235, 0.3764, 0.385], ["P", 0.8859, 0.1287, 0.3793], ["P", 0.6093, 0.8639, 0.3916], ["P", 0.882, 0.634, 0.3848], ["Ga", 0.0056, 0.253, 0.3398], ["In", 0.2493, 0.9994, 0.3441], ["Ga", 0.9986, 0.753, 0.3416], ["In", 0.2551, 0.5036, 0.3416], ["Ga", 0.5018, 0.2481, 0.3432], ["In", 0.7401, 0.9916, 0.3442], ["Ga", 0.4986, 0.7473, 0.3437], ["In", 0.7535, 0.5042, 0.3413], ["P", 0.1144, 0.125, 0.2992], ["P", 0.3856, 0.375, 0.2992], ["P", 0.1144, 0.625, 0.2992], ["P", 0.3856, 0.875, 0.2992], ["P", 0.6144, 0.125, 0.2992], ["P", 0.8856, 0.375, 0.2992], ["P", 0.6144, 0.625, 0.2992], ["P", 0.8856, 0.875, 0.2992], ["Ga", 0.0, 0.0, 0.2564], ["In", 0.25, 0.25, 0.2564], ["Ga", 0.0, 0.5, 0.2564], ["In", 0.25, 0.75, 0.2564], ["Ga", 0.5, 0.0, 0.2564], ["In", 0.75, 0.25, 0.2564], ["Ga", 0.5, 0.5, 0.2564], ["In", 0.75, 0.75, 0.2564], ["P", 0.1144, 0.375, 0.2137], ["P", 0.3856, 0.125, 0.2137], ["P", 0.1144, 0.875, 0.2137], ["P", 0.3856, 0.625, 0.2137], ["P", 0.6144, 0.375, 0.2137], ["P", 0.8856, 0.125, 0.2137], ["P", 0.6144, 0.875, 0.2137], ["P", 0.8856, 0.625, 0.2137], ["Ga", 0.0, 0.25, 0.171], ["In", 0.25, 0.0, 0.171], ["Ga", 0.0, 0.75, 0.171], ["In", 0.25, 0.5, 0.171], ["Ga", 0.5, 0.25, 0.171], ["In", 0.75, 0.0, 0.171], ["Ga", 0.5, 0.75, 0.171], ["In", 0.75, 0.5, 0.171], ["P", 0.1144, 0.125, 0.1282], ["P", 0.3856, 0.375, 0.1282], ["P", 0.1144, 0.625, 0.1282], ["P", 0.3856, 0.875, 0.1282], ["P", 0.6144, 0.125, 0.1282], ["P", 0.8856, 0.375, 0.1282], ["P", 0.6144, 0.625, 0.1282], ["P", 0.8856, 0.875, 0.1282], ["Ga", 0.9966, 0.0009, 0.0843], ["In", 0.2456, 0.2508, 0.0847], ["Ga", 0.0014, 0.4993, 0.0872], ["In", 0.2513, 0.7491, 0.0852], ["Ga", 0.4981, 0.0011, 0.0858], ["In", 0.7479, 0.2518, 0.0844], ["Ga", 0.4982, 0.5016, 0.0863], ["In", 0.7444, 0.7581, 0.0858], ["P", 0.1139, 0.3829, 0.0424], ["P", 0.3751, 0.1151, 0.0426], ["P", 0.1208, 0.8786, 0.0396], ["P", 0.3861, 0.6208, 0.0428], ["P", 0.6112, 0.3853, 0.0412], ["P", 0.8779, 0.1206, 0.0399], ["P", 0.6196, 0.8901, 0.0406], ["P", 0.8822, 0.6251, 0.047], ["Ga", 0.9832, 0.2663, 0.0037], ["In", 0.2834, 0.96, 0.9936], ["Ga", 0.0178, 0.7291, 0.0075], ["In", 0.249, 0.5057, 0.9956], ["Ga", 0.4803, 0.2587, 0.0058], ["In", 0.7056, 0.0525, 0.9936], ["Ga", 0.5099, 0.7501, 0.005], ["In", 0.775, 0.4881, 0.001], ["O", 0.4975, 0.2216, 0.7938], ["Mg", 0.4539, 0.6197, 0.8392], ["Al", 0.8662, 0.7746, 0.7308], ["O", 0.9846, 0.6194, 0.5443], ["Al", 0.3403, 0.8924, 0.5812], ["O", 0.9046, 0.2535, 0.8877], ["O", 0.0818, 0.5944, 0.9796], ["Al", 0.6343, 0.6295, 0.6995], ["Mg", 0.597, 0.7915, 0.7742], ["O", 0.9325, 0.641, 0.6315], ["O", 0.4784, 0.6495, 0.6942], ["Mg", 0.6611, 0.2547, 0.7851], ["Mg", 0.5782, 0.0071, 0.6227], ["Mg", 0.0827, 0.2889, 0.6574], ["O", 0.5894, 0.6086, 0.4581], ["O", 0.3451, 0.9601, 0.5328], ["O", 0.1094, 0.1011, 0.5306], ["O", 0.8076, 0.1654, 0.8043], ["O", 0.5611, 0.0274, 0.8953], ["Al", 0.2685, 0.2787, 0.8708], ["Mg", 0.254, 0.2014, 0.9455], ["O", 0.315, 0.5742, 0.9361], ["Mg", 0.0744, 0.5441, 0.6761], ["O", 0.9476, 0.7702, 0.8462], ["O", 0.2516, 0.548, 0.6858], ["O", 0.6457, 0.7, 0.6448], ["Al", 0.6922, 0.9537, 0.8955], ["Al", 0.3407, 0.8392, 0.8345], ["Mg", 0.9721, 0.8529, 0.4995], ["O", 0.9502, 0.8879, 0.5593], ["Mg", 0.9036, 0.0924, 0.8504], ["O", 0.503, 0.5729, 0.5411], ["O", 0.317, 0.8283, 0.6746], ["O", 0.4566, 0.351, 0.6729], ["O", 0.2532, 0.292, 0.5818], ["Al", 0.2401, 0.4831, 0.7337], ["O", 0.862, 0.5227, 0.8513], ["Mg", 0.9472, 0.0029, 0.7123], ["O", 0.917, 0.4082, 0.4464], ["Mg", 0.9092, 0.9045, 0.9282], ["O", 0.0071, 0.3491, 0.5291], ["O", 0.7207, 0.0019, 0.5323], ["O", 0.39, 0.2442, 0.9024], ["Mg", 0.3686, 0.2464, 0.7141], ["O", 0.6346, 0.3435, 0.9029], ["O", 0.6905, 0.2208, 0.6488], ["Mg", 0.4099, 0.5085, 0.6636], ["O", 0.5882, 0.9345, 0.6774], ["O", 0.7707, 0.0011, 0.9385], ["Al", 0.3586, 0.5987, 0.5619], ["Al", 0.8205, 0.9819, 0.5715], ["O", 0.4455, 0.7651, 0.8044], ["Mg", 0.1597, 0.0244, 0.8717], ["O", 0.1521, 0.8032, 0.4957], ["O", 0.9868, 0.6839, 0.7118], ["Mg", 0.7455, 0.065, 0.4807], ["O", 0.1189, 0.591, 0.4521], ["O", 0.5021, 0.1677, 0.539], ["Mg", 0.4835, 0.7986, 0.6581], ["Mg", 0.6692, 0.4934, 0.5545], ["Mg", 0.0026, 0.7409, 0.5865], ["O", 0.1128, 0.1175, 0.4477], ["Al", 0.5965, 0.4262, 0.8594], ["O", 0.2885, 0.2176, 0.4902], ["Mg", 0.6852, 0.6459, 0.9177], ["O", 0.5873, 0.5751, 0.8754], ["O", 0.7377, 0.5173, 0.6817], ["O", 0.0625, 0.6006, 0.896], ["O", 0.8293, 0.5488, 0.9399], ["Mg", 0.8037, 0.3643, 0.9213], ["O", 0.2129, 0.2231, 0.6849], ["O", 0.8001, 0.422, 0.5931], ["O", 0.9068, 0.8904, 0.7642], ["O", 0.3378, 0.3802, 0.7526], ["O", 0.2642, 0.6156, 0.7604], ["O", 0.0888, 0.448, 0.7293], ["O", 0.2785, 0.6096, 0.8493], ["Mg", 0.969, 0.4638, 0.5778], ["O", 0.0012, 0.3294, 0.7979], ["Mg", 0.1333, 0.6184, 0.5102], ["Al", 0.6152, 0.0293, 0.7177], ["Mg", 0.3935, 0.195, 0.5813], ["O", 0.883, 0.8631, 0.6828], ["O", 0.277, 0.03, 0.9366], ["Al", 0.8861, 0.3717, 0.4974], ["Al", 0.1962, 0.8989, 0.6538], ["O", 0.8646, 0.5102, 0.7632], ["Mg", 0.9061, 0.23, 0.7615], ["Mg", 0.4189, 0.7134, 0.9316], ["O", 0.3567, 0.3386, 0.9771], ["Al", 0.1664, 0.108, 0.7154], ["O", 0.9013, 0.1061, 0.5881], ["Al", 0.0211, 0.1803, 0.9142], ["Mg", 0.5529, 0.1918, 0.9136], ["O", 0.7905, 0.4854, 0.5114], ["O", 0.0312, 0.135, 0.7415], ["O", 0.5794, 0.1722, 0.9724], ["Mg", 0.3196, 0.6968, 0.7113], ["Al", 0.7869, 0.215, 0.6895], ["O", 0.637, 0.5444, 0.7504], ["Al", 0.8377, 0.6308, 0.5249], ["O", 0.5322, 0.1573, 0.7098], ["Mg", 0.0623, 0.0229, 0.5786], ["Mg", 0.8653, 0.3497, 0.8367], ["O", 0.1582, 0.1889, 0.8893], ["Mg", 0.5412, 0.9992, 0.5228], ["O", 0.5672, 0.0698, 0.4655], ["O", 0.8274, 0.2273, 0.483], ["Al", 0.5395, 0.2291, 0.6614], ["O", 0.2236, 0.9663, 0.6062], ["O", 0.4271, 0.3708, 0.4514], ["O", 0.3241, 0.9944, 0.8443], ["Al", 0.2313, 0.4382, 0.595], ["Mg", 0.8255, 0.252, 0.611], ["O", 0.0772, 0.2143, 0.9621], ["Al", 0.2045, 0.6546, 0.8056], ["O", 0.7393, 0.8004, 0.897], ["O", 0.4743, 0.1375, 0.6264], ["O", 0.952, 0.7648, 0.9565], ["Al", 0.5102, 0.6745, 0.4993], ["O", 0.5531, 0.8104, 0.5187], ["Mg", 0.7397, 0.5597, 0.8033], ["Mg", 0.6274, 0.7861, 0.5759], ["Mg", 0.0368, 0.8824, 0.8059], ["Al", 0.3116, 0.8246, 0.5067], ["Mg", 0.3789, 0.098, 0.7993], ["Al", 0.796, 0.8028, 0.8467], ["O", 0.7654, 0.3062, 0.7333], ["Mg", 0.3925, 0.411, 0.9237], ["O", 0.2319, 0.4079, 0.8947], ["Mg", 0.7709, 0.5773, 0.6271], ["Mg", 0.9865, 0.1372, 0.4928], ["Mg", 0.1295, 0.1802, 0.7925], ["O", 0.7769, 0.0774, 0.7162], ["O", 0.4533, 0.4335, 0.8362], ["O", 0.9193, 0.2479, 0.6648], ["Al", 0.9761, 0.7529, 0.6648], ["O", 0.3959, 0.83, 0.9751], ["O", 0.9139, 0.991, 0.4674], ["O", 0.0919, 0.797, 0.6351], ["O", 0.194, 0.807, 0.8142], ["O", 0.3116, 0.7496, 0.5598], ["O", 0.4809, 0.8742, 0.6023], ["O", 0.7246, 0.9157, 0.6067], ["O", 0.2246, 0.5213, 0.5481], ["O", 0.2693, 0.1127, 0.7546], ["O", 0.5706, 0.6713, 0.9609], ["Mg", 0.7708, 0.0013, 0.7852], ["O", 0.1158, 0.9841, 0.6887], ["Al", 0.7538, 0.4625, 0.7299], ["O", 0.3873, 0.8026, 0.8842], ["O", 0.3567, 0.524, 0.6086], ["O", 0.3387, 0.916, 0.4568], ["Al", 0.0078, 0.4691, 0.7736], ["Mg", 0.4019, 0.9701, 0.9001], ["O", 0.0561, 0.0459, 0.824], ["Al", 0.2156, 0.5577, 0.8937], ["O", 0.2763, 0.2556, 0.8198], ["O", 0.7393, 0.6527, 0.5654], ["O", 0.7195, 0.7311, 0.8102], ["O", 0.9978, 0.0289, 0.903], ["Al", 0.3986, 0.3381, 0.7988], ["Mg", 0.2338, 0.0507, 0.4916], ["O", 0.6141, 0.964, 0.7655], ["O", 0.7143, 0.7515, 0.7232], ["Mg", 0.726, 0.8445, 0.6611], ["Mg", 0.1678, 0.2666, 0.5321], ["Al", 0.9747, 0.6163, 0.9405], ["O", 0.8443, 0.7338, 0.4857], ["O", 0.8572, 0.3378, 0.9774], ["O", 0.0671, 0.5791, 0.8077], ["Mg", 0.4636, 0.232, 0.4879], ["O", 0.7799, 0.962, 0.8481], ["O", 0.6963, 0.3891, 0.821], ["Al", 0.9788, 0.6175, 0.8499], ["O", 0.359, 0.6885, 0.4846], ["O", 0.0948, 0.4372, 0.6236]]}, "definitions": "The barrier for holes is the channel's valence edge less the insulator's, and that for electrons is the insulator's conduction edge less the channel's. By our own rule, the glass's valence edge passes over one filled level for every 20 anions, which in oxides usually puts it 0.2 to 0.7 eV under the highest, and with nitrogen can put it further. Its conduction edge passes over up to as many empty levels that are spread over fewer than ten atoms.", "run_times": ["r²SCAN and HSE06 on the channel's crystal in our DFT code (8 atoms): 85 s on 16 vCPUs (Intel Xeon).", "melt, quench and vibrations of the glass with PET-MAD, 6 runs (132 atoms): 1,480 to 3,333 s each on 4 vCPUs (AMD EPYC, Intel Xeon).", "r²SCAN relaxation of the glass in our DFT code, 6 runs (132 atoms): 103 to 296 s each on 16 vCPUs (AMD EPYC).", "levels of the glass in our DFT code, once with HSE06 and twice with dielectric-dependent PBE0, 6 runs (132 atoms): 271 to 443 s each on 16 vCPUs (AMD EPYC).", "melt and quench of the insulator on the channel with PET-MAD, 10 runs (265 atoms): 565 to 5,473 s each on 16 vCPUs (AMD EPYC, Intel Xeon).", "r²SCAN relaxation of the stack in our DFT code, 10 runs (265 atoms): 177 to 570 s each on 16 vCPUs (AMD EPYC, Intel Xeon)."]}